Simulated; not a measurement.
{"series": "Core levels after a step on amorphous InGaZnO₄ with 6.9 OH per nm²: first MMe₃ binds at O–H and loses Me as CH₄; and in this step H₂O replaces the grafted group's Me with OH, releasing CH₄", "what_changes": "the central atom M", "about": "These values are gathered from the members' own records, and the series may have further members that aren't given here. A pair of members is compared in the methods that have both. The methods disagree on it if two put it in opposite orders, each by more than any stated margin, and it's otherwise too close to tell if one is within that margin. Signs are counted likewise. A percentage is null where the mean size is within the margin. Agreement between methods doesn't show that they're right.", "quantities": [{"quantity": "O 1s binding energy from the clean face's vacuum level, in eV", "methods_and_checks": ["Plane-wave PAW DFT in VASP 6.6.1, as the difference of total energies with and without a core hole, corrected on a surface for the hole's periodic images. Each functional takes the same structure, which r²SCAN+rVV10 in our DFT code relaxed, mostly from a learned potential's proposal. Each element's binding energies are tied to one measured line, so the functionals' agreement on their size shows little, and it's their changes between members that test them. The runs have a frozen core, and on our test molecules r²SCAN's 2p shifts of Al, Si, P and S were on average 6 to 7% larger than all-electron PySCF's, by up to 0.6 eV, and some metals' were off by as large a share or more. A small shift whose initial- and final-state parts nearly cancel can be off by a larger one. A member with unlike atoms of an element gives the sort that its note names. Unless the quantity names an element, that atom can be of another element from one member to the next, as the one that binds comes first. Outside metals each face has its own zero, its vacuum level, so a change of binding energy between faces includes that of their potentials, and spectra wouldn't show it as it stands. Members can differ in their site and coverage, and their own records have the known errors."], "members": [{"member": "Al", "note": "1s of O in CH4AlO, bonded to H and Al; its own record has a doubt; its sort is unchecked against measurements", "r²SCAN": 535.64, "HSE06": 535.61, "PBEsol": 535.63}, {"member": "Ga", "note": "1s of O in CH4GaO, bonded to H and Ga, and to Ga of the surface; its own record has a doubt; its sort is unchecked against measurements", "r²SCAN": 537.67, "HSE06": 537.69, "PBEsol": 537.59}], "agreement": {"margin": 0.1, "all methods": {"on_each_member's_sign": {"agree": 2, "disagree": 0}, "on_each_pair's_order": {"agree": 1, "disagree": 0}}, "HSE06 against r²SCAN": {"on_each_member's_sign": {"agree": 2, "disagree": 0}, "on_each_pair's_order": {"agree": 1, "disagree": 0}, "mean_difference": -0.005, "mean_absolute_difference_as_percent_of_the_mean_size": 0.0, "mean_absolute_difference_in_changes_between_members_as_percent_of_their_mean_size": 2.5}, "PBEsol against r²SCAN": {"on_each_member's_sign": {"agree": 2, "disagree": 0}, "on_each_pair's_order": {"agree": 1, "disagree": 0}, "mean_difference": -0.045, "mean_absolute_difference_as_percent_of_the_mean_size": 0.0, "mean_absolute_difference_in_changes_between_members_as_percent_of_their_mean_size": 3.4}}}, {"quantity": "C 1s binding energy from the clean face's vacuum level, in eV", "methods_and_checks": ["Plane-wave PAW DFT in VASP 6.6.1, as the difference of total energies with and without a core hole, corrected on a surface for the hole's periodic images. Each functional takes the same structure, which r²SCAN+rVV10 in our DFT code relaxed, mostly from a learned potential's proposal. Each element's binding energies are tied to one measured line, so the functionals' agreement on their size shows little, and it's their changes between members that test them. The runs have a frozen core, and on our test molecules r²SCAN's 2p shifts of Al, Si, P and S were on average 6 to 7% larger than all-electron PySCF's, by up to 0.6 eV, and some metals' were off by as large a share or more. A small shift whose initial- and final-state parts nearly cancel can be off by a larger one. A member with unlike atoms of an element gives the sort that its note names. Unless the quantity names an element, that atom can be of another element from one member to the next, as the one that binds comes first. Outside metals each face has its own zero, its vacuum level, so a change of binding energy between faces includes that of their potentials, and spectra wouldn't show it as it stands. Members can differ in their site and coverage, and their own records have the known errors."], "members": [{"member": "Al", "note": "1s of C in CH4AlO, bonded to 3 H and Al; its own record has a doubt; its sort is unchecked against measurements", "r²SCAN": 287.8, "HSE06": 287.86, "PBEsol": 287.9}, {"member": "Ga", "note": "1s of C in CH4GaO, bonded to 3 H and Ga; its own record has a doubt; its sort is unchecked against measurements", "r²SCAN": 289.45, "HSE06": 289.52, "PBEsol": 289.48}], "agreement": {"margin": 0.1, "all methods": {"on_each_member's_sign": {"agree": 2, "disagree": 0}, "on_each_pair's_order": {"agree": 1, "disagree": 0}}, "HSE06 against r²SCAN": {"on_each_member's_sign": {"agree": 2, "disagree": 0}, "on_each_pair's_order": {"agree": 1, "disagree": 0}, "mean_difference": 0.065, "mean_absolute_difference_as_percent_of_the_mean_size": 0.0, "mean_absolute_difference_in_changes_between_members_as_percent_of_their_mean_size": 0.6}, "PBEsol against r²SCAN": {"on_each_member's_sign": {"agree": 2, "disagree": 0}, "on_each_pair's_order": {"agree": 1, "disagree": 0}, "mean_difference": 0.065, "mean_absolute_difference_as_percent_of_the_mean_size": 0.0, "mean_absolute_difference_in_changes_between_members_as_percent_of_their_mean_size": 4.2}}}, {"quantity": "shift from the substrate's own line, of a surface atom that the species has changed, in eV", "methods_and_checks": ["Plane-wave PAW DFT in VASP 6.6.1, as the difference of total energies with and without a core hole, corrected on a surface for the hole's periodic images. Each functional takes the same structure, which r²SCAN+rVV10 in our DFT code relaxed, mostly from a learned potential's proposal. Each element's binding energies are tied to one measured line, so the functionals' agreement on their size shows little, and it's their changes between members that test them. The runs have a frozen core, and on our test molecules r²SCAN's 2p shifts of Al, Si, P and S were on average 6 to 7% larger than all-electron PySCF's, by up to 0.6 eV, and some metals' were off by as large a share or more. A small shift whose initial- and final-state parts nearly cancel can be off by a larger one. A member with unlike atoms of an element gives the sort that its note names. Unless the quantity names an element, that atom can be of another element from one member to the next, as the one that binds comes first. Outside metals each face has its own zero, its vacuum level, so a change of binding energy between faces includes that of their potentials, and spectra wouldn't show it as it stands. Members can differ in their site and coverage, and their own records have the known errors."], "members": [{"member": "Al", "note": "1s of surface O bonded to Ga and In, and to Al of the species; its own record has a doubt; its sort is unchecked against measurements", "r²SCAN": 0.83, "HSE06": 0.85, "PBEsol": 0.8}, {"member": "Ga", "note": "1s of surface O bonded to Zn and Ga, and to Ga of the species; its own record has a doubt; its sort is unchecked against measurements", "r²SCAN": 0.54, "HSE06": 0.52, "PBEsol": 0.58}], "agreement": {"margin": 0.1, "all methods": {"on_each_member's_sign": {"agree": 2, "disagree": 0}, "on_each_pair's_order": {"agree": 1, "disagree": 0}}, "HSE06 against r²SCAN": {"on_each_member's_sign": {"agree": 2, "disagree": 0}, "on_each_pair's_order": {"agree": 1, "disagree": 0}, "mean_difference": 0.0, "mean_absolute_difference_as_percent_of_the_mean_size": 2.9, "mean_absolute_difference_in_changes_between_members_as_percent_of_their_mean_size": 13.8}, "PBEsol against r²SCAN": {"on_each_member's_sign": {"agree": 2, "disagree": 0}, "on_each_pair's_order": {"agree": 1, "disagree": 0}, "mean_difference": 0.005, "mean_absolute_difference_as_percent_of_the_mean_size": 5.1, "mean_absolute_difference_in_changes_between_members_as_percent_of_their_mean_size": 24.1}}}]}